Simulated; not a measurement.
{"formula": "Na3BP2", "space_group": "P2_1/c", "property": "point defect", "of": {"defect": "P vacancy", "site": ["P", "4e", 0.4475, 0.0605, 0.732]}, "method": {"name": "HSE06 supercell at one k-point, with the atoms held where r²SCAN left them after a search in PBEsol, and corrected for its size", "program": "VASP 6.6.1, with our DFT code for the band gap and the permittivities, and pydefect 0.10.1 for the correction", "known_error": "Seven anion vacancies' levels were 0.5 eV from measured ones on average."}, "notes": ["Each charge's spin was chosen at a k-point that splits degenerate levels, and in PBEsol unless another came close there, so a higher one may be the true one.", "The remaining notes are on the crystal's structure and ground state.", "The gap in r²SCAN is typically 20 to 30% too narrow, by our tests."], "caution": "Some of these results are doubtful; see the notes after them.", "values": {"host_band_gap_eV": 2.61, "stable_charges": [1, 0, -1], "further_charges_may_be_stable": true, "transition_levels": [{"charges": "+1/0", "above_valence_band_eV": 1.82, "below_conduction_band_eV": 0.79}, {"charges": "0/-1", "above_valence_band_eV": 2.34, "below_conduction_band_eV": 0.26}]}, "structure": {"cell": {"a": 6.97, "b": 9.227, "c": 9.112, "beta": 110.91}, "sites": [["Na", "4e", 0.2226, 0.0258, 0.3898], ["Na", "4e", 0.2417, 0.0676, 0.9761], ["Na", "4e", 0.2628, 0.7144, 0.1823], ["B", "4e", 0.226, 0.1715, 0.6821], ["P", "4e", 0.002, 0.7241, 0.3644], ["P", "4e", 0.4475, 0.0605, 0.732]], "relaxed_in": "r²SCAN", "starting_structure": "a measured one from the Crystallography Open Database"}, "ground_state": {"method": "r²SCAN", "program": "our DFT code", "energy_above_hull_meV_per_atom": 6, "magnetic_order": "none"}, "notes_on_the_results": {"notes": ["Charges from +3 to −3 were calculated, in a supercell of 72 atoms whose images lie 11.6 Å apart. There, at one mean-value k-point, away from Γ, VASP relaxed 14 defect structures with PBEsol, and then, with r²SCAN, the best at each charge that the defect held. A relaxation stops, often at its first step in the second functional, once it is predicted to gain under 4 meV more in the first or 8 meV in the second, and that gain is counted. One that runs out of steps may have up to 50 meV left. The size correction (after Kumagai and Oba) uses a static permittivity of 7.0 to 12.3 by axis. Of two sites it is on the one that is lowest at a charge of +3, by 0.02 eV in PBEsol. Its other charges were started only there, and on another site its levels may differ.", "VASP then ran HSE06 on four of the defect's structures and on the perfect cell, with the atoms held. Those are the states that were stable in r²SCAN or might become so, and the hybrid hasn't tested any other charge. The valence-band top is the perfect cell's highest level, moved by r²SCAN's step from its k-point to the true top, and the gap of 2.6 eV is HSE06's by our DFT code.", "As the Fermi level rises through the gap, the defect's charge seems to go from +1 to 0, then −1. (+1/0) lies 1.82 eV above the valence-band top and 0.79 eV below the conduction-band bottom. (0/−1) lies 2.34 eV above the valence-band top and 0.26 eV below the conduction-band bottom.", "Counting from the valence-band top, the study from r²SCAN's energies, in the same gap, has (+1/0) at 1.75 eV; (0/−1) at 2.30 eV.", "At a charge of +1, its nearest B (at first 1.77 Å away) moves about 0.45 Å inwards. At a charge of 0, with one unpaired electron and 58% of the atoms' spin on one B, its nearest B (at first 1.77 Å away) moves about 0.55 Å inwards. At a charge of −1, with two unpaired electrons and 47% of the atoms' spin on one B, its nearest B (at first 1.77 Å away) moves about 0.35 Å inwards.", "The study in r²SCAN has these doubts, which the hybrid hasn't tested. A separate search, for the crystal's doping limits, found this defect lower, with a formation energy at the valence-band top of 4.82 eV at a charge of −1, though perhaps on another site. So a stable charge or a level may be missing or wrong here.", "In the study in r²SCAN, the last electron at a charge of −1 is bound hardly more deeply, if at all, than one that traps itself in the perfect crystal, which gains perhaps 0.22 eV with its self-interaction avoided. So it may belong or pass to the host, and that charge may not be stable. HSE06 often makes so wide a gap too narrow, by a few tenths of an eV or, in the widest, by over 2 eV, so levels may lie further from one edge or both than is given, and one just inside the true gap may be missed.", "The remaining notes are on the crystal's structure and ground state.", "An estimate puts this formula's other structure higher. It rests on a stored DFT result in our DFT code's r²SCAN+rVV10, shifted by a fit to the scale of our DFT code's r²SCAN. Only the shift depends on a structure that a learned potential relaxed."]}, "run_times": {"this_property": ["Our DFT code, r²SCAN single point (24 atoms, 20 k-points): 23 s on 4 vCPUs (AMD EPYC 7R43).", "Our DFT code, HSE06 single point with band energies (24 atoms, 20 k-points, bands at 4 k-points): 3.0 min on 32 vCPUs (Intel Xeon).", "Our DFT code, r²SCAN single point with band energies (24 atoms, 40 k-points, bands at 4 k-points): 9 s on 16 vCPUs (AMD EPYC).", "Our DFT code, r²SCAN DFPT Γ-point phonons, permittivity and Born charges with their ground state (24 atoms, 24 k-points, further k-points of its own for the field's response): 60 s on 16 vCPUs (AMD EPYC).", "pydefect, finite-size charge corrections, 18 runs: 2 to 3 s each on 4 vCPUs, summing to 37 s.", "Its runs, timed or not, include those on the perfect crystal, and the semilocal search for the defect's structures."]}}